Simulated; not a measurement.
{"formula": "Mo5Al", "space_group": "C2/m", "property": "optical response and colour of a metal", "method": {"name": "r²SCAN", "program": "dft", "known_error": "In our tests on 21 metals, its reflectance near 633 nm missed the measured one by 4 percentage points in the median, but by 19 to 28 in copper, TiN and AuAl₂, and in an earlier test by 38 in VN."}, "notes": ["The spectrum is that of independent particles, without local fields or spin–orbit coupling. The free electrons' damping isn't calculated, but taken as 0.1 eV. The transitions between bands are smeared by 0.1 eV, and their lifetimes, which would smooth peaks and dips, are left out.", "A reflectance is a flat surface's at normal incidence, and the colour is that of its mirror reflection in daylight. They and ε are means over polarisations. The film is free-standing and has that mean ε, and the sunlight is AM1.5G. The sphere is far smaller than the wavelength, and a value for a range is a mean over photon energy. The dip is the lowest clear local minimum from 390 to 750 nm, and its place is only rough.", "The lowest plasmon is taken as the first energy at which ε₁ rises through zero with an ε₂ under 2, or under 5 if that zero is sharp. The strongest peak of energy loss can lie far higher. Over 8 eV ε₁ often grazes zero, so the plasmon can be many eV wide, and another zero could have counted. Its energy hasn't been tested against measurement."], "structure": {"cell": {"a": 9.868, "b": 3.148, "c": 6.313, "beta": 108.82}, "sites": [["Mo", "2a", 0, 0, 0], ["Mo", "4i", 0.3251, 0, 0.667], ["Mo", "4i", 0.3323, 0, 0.1612], ["Al", "2c", 0, 0, 0.5]], "relaxed_in": "r²SCAN", "starting_structure": "a calculated one from the Alexandria database"}, "values": {"unscreened_plasma_energy_of_free_electrons_eV": 3.71, "least_unscreened_plasma_energy_over_polarisations_eV": 3.51, "polarisation_of_plasmon_and_onset": "in the direction in which the crystal conducts best", "lowest_plasmon_eV": 23.35, "interband_onset_eV": null, "reflectance_percent": {"450 nm": 57, "550 nm": 59, "633 nm": 61, "650 nm": 61}, "permittivity_at_633_nm": {"ε1": 4.2, "ε2": 36}, "dip_in_reflectance": {"wavelength_nm": 410, "reflectance_percent": 56}, "interband_ε2": {"0.5 eV": 81, "0.75 eV": 60, "1 eV": 58, "1.25 eV": 51, "1.5 eV": 41, "2 eV": 35, "3 eV": 26, "5 eV": 16}, "colour_CIELAB": {"L*": 82, "a*": 0, "b*": 2, "C*": 2}, "sunlight_absorbed_by_an_opaque_piece_percent": 37, "daylight_through_a_10_nm_film_percent": 13, "width_of_hyperbolic_range_eV": 0.0, "absorption_of_a_small_sphere_in_water_um2_per_um3": {"400 to 700 nm": 8.4, "700 to 1350 nm": 3.0}, "mean_interband_ε2_from_800_to_2500_nm": 56}, "ground_state": {"method": "r²SCAN", "program": "dft", "energy_above_hull_meV_per_atom": 89, "magnetic_order": "none"}, "notes_on_the_results": {"notes": ["The free electrons' plasma energy is 3.71 eV (4.0 along b, 3.6 at 42° from a and 3.5 at 23° from c). The plasmon is given for light polarised in the direction in which the crystal conducts best. That polarisation's ε₁ first rises through zero at 0.70 eV, but with an ε₂ of 67 that is too damped to count as a plasmon. The lowest zero that is sharp, or has little loss, is the plasmon at 23.35 eV.", "For light polarised in the direction in which the crystal conducts best, the ε₂ of the transitions between bands is already over 1 at 0.3 eV, the lowest energy that is looked at, so no onset is given. A clear window, in which it stays under 1 just above the plasmon, is looked for only where the plasmon lies under 5 eV.", "At 633 nm, by axis, ε is −1.6 + 39i along b, 2.7 + 34i at 29° from c and 11 + 34i at 11° from a. Depending on the polarisation, the reflectance runs from 59 to 64%, a contrast of 5 points.", "The absorption of a small sphere of it in water has no strong, clear peak between 0.5 and 5 eV, but rises to 29 μm² per μm³ by 5 eV. The sphere's plasmon needs ε₁ near −3.5 and a small ε₂.", "From 1.89 eV to 2.75 eV, ε₁ is negative for one polarisation and positive for another, and that is the widest of several such stretches. But to count as hyperbolic it has to be larger in size than ε₂ in both, and no such range is 0.05 eV wide. Within that stretch it comes nearest at 2.52 eV, where ε is −2.6 + 28i along b and 7.3 + 28i at 43° from a."]}, "run_times": {"this_property": ["r²SCAN single point with independent-particle optics (6 atoms, 756 k-points, 91 bands, k·p interpolation between the k-points): 4.3 min on 4 vCPUs (Intel Xeon)."]}}